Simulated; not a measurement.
{"property": "adsorption energy", "adsorbate": "Ru(C6H6)(chd)", "adsorbate_name": "(benzene)(1,3-cyclohexadiene)ruthenium", "adsorbate_formula": "C12H14Ru", "surface": "Ru(0001), with a full layer of H in fcc hollows", "series": ["Adsorption of compounds of Ru on Ru(0001), with a full layer of H in fcc hollows, changing the ligands", "Adsorption of Ru(C6H6)(chd) on Ru(0001), changing how the surface is ended"], "definition": "The energy of the slab with one adsorbate, less those of the relaxed clean slab and the free adsorbate, so that a negative one means binding. It has no zero-point, thermal or spin–orbit term.", "method": "Plane-wave PAW DFT, with a dipole correction and Gaussian smearing of 0.2 eV, extrapolated to none. r²SCAN+rVV10 relaxed the slabs at a cutoff of 570 eV with a shifted 2×2 mesh, and their energies are single points with a shifted 3×3 mesh. rev-vdW-DF2 and vdW-DF2 each relaxed the lowest structure and its references again, with no search of its own (so a looser form may be lower in it) and with the slab scaled to its own lattice, at 510 eV (570 for vdW-DF2). The free adsorbate is in a box, at Γ with 0.01 eV of smearing, relaxed from a conformer that the learned potential OrbMol chose. The DFT code's cutoffs are the middle of a smooth edge, and its single points have its search for lower electronic states. The slab's runs have no spin, and that with the adsorbate was tested for a magnetic state.", "slab": "The slab was cut from the bulk crystal, with 4 atomic layers. The lowest 2 are held at the bulk's places. Its cell has 64 Ru and 16 H, and one adsorbate on one side, which is 0.99 per nm².", "search": "The learned potential PET-MAD with D3 and another learned potential proposed poses from 240 starts and 48 further moves. DFT took a few steps in 14 trials, and went on to relax 4. The search was for the whole molecule, and didn't look for its reactions, whose products may lie much lower. A further search with PET-MAD, from 80 more starts, let the molecule's ligands slip on its metal, and DFT's trials include its best whole poses. Starts were put in contact, so a barrier may lie between the gas and a structure here.", "known_errors": "This sort of face wasn't checked against measurements. On others r²SCAN+rVV10 mostly bound small adsorbates too strongly, with mean errors of 23% for atoms, radicals and CO on bare metals, 31% for other molecules there and 41% on bare conducting compounds. Against the RPA on its own structures, on Cu, Ru, Mo and TiN, r²SCAN+rVV10 bound molecules more strongly by 0.42 eV on average (44%, in 38 cases), and atoms and radicals by 0.45 eV (12%, in 17). rev-vdW-DF2 did so by 21% and 13%. In 70 random cases, two searches that were at least as thorough as this one differed by over 0.05 eV in five (by up to 1.2 eV, or about 50%), and in a sixth only one of them found a minimum with the molecule whole. So a lower structure is missed in a few per cent or more. In 25 cases, 1.3 to 2 times the area moved the energy by 0.02 eV on average (1%), and 0.19 at most. On ten metallic faces two more held layers moved CO's and O's energies by 0.06 eV on average (2%), and by 0.13 at most.", "adsorption_energy_eV": {"r²SCAN+rVV10": -0.75, "rev-vdW-DF2": -0.6, "vdW-DF2": -0.59}, "agreement": "The 3 functionals agree on the sign. They span 0.16 eV, or 21% of r²SCAN+rVV10's value.", "log10_of_the_desorption_rate_per_s": {"about": "Only an estimate, which takes the binding energy for the barrier. Its prefactor of 1e16 per second is assumed, and could be off by two or three powers of ten. Each 0.1 eV of error in the energy is about another, and r²SCAN+rVV10 mostly binds too strongly, so the true rate is probably higher, and may lie outside the range. A reaction may come first.", "150 °C": {"r²SCAN+rVV10": 7, "range_over_the_functionals": [7, 9]}, "300 °C": {"r²SCAN+rVV10": 9, "range_over_the_functionals": [9, 11]}}, "in_r²SCAN+rVV10": {"geometry": {"about": "A bond here is a distance within 0.4 Å of the sum of two covalent radii, or 0.3 Å with H.", "binding": "No atom of it is within bonding distance of the surface, and it has no ordinary hydrogen bond.", "pair_that_comes_nearest_to_a_bond_ang": {"adsorbate C to surface Ru": 3.62}, "height_of_its_lowest_C_over_the_outermost_Ru_ang": 3.62, "its_most_changed_bonds_free_and_adsorbed_ang": {"Ru–C": [[2.214, 2.232], [2.211, 2.218], [2.242, 2.248], [2.157, 2.162]]}, "largest_move_in_the_slab_but_for_H_ang": {"Ru": 0.0}, "shortest_distance_to_its_periodic_images_ang": 5.83}, "parts_of_the_energy_eV": {"straining_the_slab": 0.0, "straining_the_adsorbate": 0.02, "between_its_periodic_images_without_the_slab": -0.01, "joining_the_two_in_those_shapes": -0.76}, "rVV10's_term_within_the_whole_eV": -0.56, "bader_charges_e": {"net_on_the_adsorbate's_atoms": 0.15}, "dipole_of_the_free_adsorbate_debye": 1.5, "work_function_clean_and_covered_eV": [5.08, 4.5], "d_band_centre_of_the_clean_site_from_the_fermi_level_eV": {"Ru": -1.82}, "structure": {"about": "In Å, from the slab's nearest atom, with z along the outward normal.", "cell_ang": [[10.788, 0.0, 0.0], [-5.394, 9.343, 0.0], [0.0, 0.0, 28.0]], "adsorbate": ["Ru 1.33 2.33 4.35", "C 1.35 3.80 2.70", "C 0.12 3.10 2.62", "C 0.12 1.69 2.60", "C 1.34 0.96 2.59", "C 2.56 1.68 2.63", "C 2.58 3.09 2.65", "H 1.36 4.89 2.75", "H -0.81 3.65 2.65", "H -0.82 1.16 2.61", "H 1.33 -0.12 2.57", "H 3.50 1.13 2.65", "H 3.52 3.62 2.69", "C 2.03 0.58 6.73", "C 0.50 0.61 6.71", "C -0.01 1.84 5.98", "C 0.61 3.11 6.20", "C 2.03 3.08 6.22", "C 2.60 1.79 6.01", "H 2.41 0.55 7.76", "H 2.41 -0.32 6.24", "H 0.11 -0.28 6.21", "H 0.10 0.59 7.73", "H -1.07 1.85 5.78", "H 0.06 4.05 6.23", "H 2.61 4.00 6.26", "H 3.68 1.76 5.84"], "nearest_atoms_of_the_slab": ["H 0.00 0.00 0.00", "H -1.35 2.34 0.00", "H 2.72 0.00 0.00", "H 1.36 2.34 -0.02", "H 0.01 4.69 0.00", "H 4.07 2.34 0.00", "H 2.71 4.69 0.00", "H 1.36 -2.33 0.01", "H -2.68 4.68 0.01", "H -2.68 0.01 0.01", "H 5.40 4.68 0.01", "H 5.41 0.01 0.01", "H 1.36 7.01 0.01", "Ru 1.36 0.79 -1.03", "Ru 0.01 3.12 -1.03", "Ru 2.71 3.12 -1.03", "Ru -1.34 0.79 -1.03", "Ru 4.06 0.79 -1.03", "Ru 1.36 5.46 -1.03"]}}, "as_the_other_functionals_relaxed_it": {"rev-vdW-DF2": {"lattice_longer_by_percent": 0.5, "distance_from_its_C_to_Ru_ang": 3.68}, "vdW-DF2": {"lattice_longer_by_percent": 3.6, "distance_from_its_C_to_Ru_ang": 3.95}}, "orbital_levels_from_the_vacuum_eV": {"about": "An empty level within 1.2 eV of the vacuum is left out.", "r²SCAN+rVV10": {"free_adsorbate": {"highest_filled": -4.54}}}, "runs_below": "They are those on the slab with its adsorbate, and any that ran out of memory. The references' had like inputs, and are left out with their warnings. The first steps were stopped after six on purpose, which the DFT code can call a failure.", "run_times": ["relaxations with a learned potential, and not DFT (107 atoms): 34 s on one shared H100.", "search for poses with the learned potential PET-MAD-S 1.6.0 and D3, 2 runs (107 atoms): 1,174 to 1,439 s each on 16 vCPUs (AMD EPYC, Intel Xeon).", "r²SCAN+rVV10 first steps from several poses in the DFT code, 4 runs (107 atoms): 792 to 2,138 s each on 8 vCPUs (AMD EPYC, Intel Xeon).", "r²SCAN+rVV10 relaxation, 5 runs (107 atoms): 372 to 1,127 s each on 8 vCPUs (AMD EPYC, Intel Xeon).", "r²SCAN+rVV10 single point (107 atoms): 1,283 s on 16 vCPUs (AMD EPYC).", "r²SCAN+rVV10 single point (107 atoms): 555 s on 8 vCPUs (AMD EPYC).", "rev-vdW-DF2 relaxation (107 atoms): 315 s on 8 vCPUs (AMD EPYC).", "rev-vdW-DF2 single point (107 atoms): 184 s on 8 vCPUs (AMD EPYC).", "vdW-DF2 relaxation (107 atoms): 1,099 s on 8 vCPUs (AMD EPYC).", "vdW-DF2 single point (107 atoms): 205 s on 8 vCPUs (AMD EPYC)."]}